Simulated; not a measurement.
{"formula": "Rb2Tl3I5", "space_group": "C2/m", "property": "orbital make-up of the electronic states", "method": {"name": "r²SCAN+rVV10, with Löwdin's projections of the states", "program": "our DFT code", "known_error": "In our tests on 61 crystals, our DFT code and VASP agreed within 0.05 eV on a centre and 1 point on a share nine times in ten, but another choice of orbitals often changes a share by 10 to 60% of itself, and typically moves a centre by 0.1 eV, or by 0.3 for an early metal's d and 0.7 for a metal's p."}, "notes": ["Our DFT code projects the states on free atoms' orbitals, made orthogonal by Löwdin's method, and our own script averages over energy, so counts and shares are approximate.", "A shell's centre is the mean energy of the middle 80% of its filled states, over all its element's atoms, and its marks are the means around their 10% and 90% points. Its count includes its share of the bonds, so a formally empty shell has one too.", "Energies are from the valence-band top, and states are counted down to −17 eV. A shell may have gaps between its marks, so its centre is a mean and needn't be a level. Weight in a distant band can pull a mark far out, and the centre too.", "The shares of the highest filled and the lowest empty state are means over any states that are degenerate with them. Those within 0.3 eV can differ, since a flatter band nearby can outweigh that state.", "The rest of the states lies in shells that aren't named, such as most elements' outer s, or in no orbital, as between the atoms. Most metals' empty p shells aren't projected on, so their neighbours' counts and shares take in part of that weight.", "These states are calculated without spin–orbit coupling, which would split I 5p, Rb 4p and Tl 6p.", "The remaining notes are on the crystal's structure and ground state.", "Without spin–orbit coupling, the gap in r²SCAN+rVV10 of a halide of Tl or Pb is typically about 10% too narrow.", "With spin–orbit coupling a gap in r²SCAN+rVV10 is usually too narrow, so it needn't be nearer the real one than the gap without."], "structure": {"cell": {"a": 18.384, "b": 4.734, "c": 12.901, "beta": 126.88}, "sites": [["Rb", "4i", 0.1647, 0, 0.7645], ["Tl", "2a", 0, 0, 0], ["Tl", "4i", 0.3877, 0, 0.6328], ["I", "2d", 0, 0.5, 0.5], ["I", "4i", 0.2106, 0, 0.3013], ["I", "4i", 0.3968, 0, 0.0766]], "relaxed_in": "r²SCAN+rVV10", "starting_structure": "a calculated one from the Alexandria database"}, "values": {"filled_shells": {"Rb 4p": {"electrons_per_atom": 6.0, "centre_eV": -10.29, "lower_mark_eV": -10.4, "upper_mark_eV": -10.2}, "Tl 6s": {"electrons_per_atom": 2.0, "centre_eV": -4.1, "lower_mark_eV": -5.0, "upper_mark_eV": -0.4}, "Tl 6p": {"electrons_per_atom": 0.9, "centre_eV": null, "lower_mark_eV": null, "upper_mark_eV": -1.2}, "I 5p": {"electrons_per_atom": 5.4, "centre_eV": -1.38, "lower_mark_eV": -2.7, "upper_mark_eV": -0.5}}, "shares_within_0.3_eV_of_the_valence_band_top_percent": {"I 5p": 74, "Tl 6s": 23, "Tl 6p": 1, "the rest": 2}, "shares_within_0.3_eV_of_the_conduction_band_bottom_percent": {"Tl 6p": 75, "I 5p": 13, "the rest": 11}, "shares_of_the_highest_filled_state_percent": {"I 5p": 77, "Tl 6s": 21, "Tl 6p": 1, "the rest": 1}, "shares_of_the_lowest_empty_state_percent": {"Tl 6p": 75, "I 5p": 13, "the rest": 12}}, "ground_state": {"method": "r²SCAN+rVV10", "program": "our DFT code", "energy_above_hull_meV_per_atom": 48, "magnetic_order": "none"}, "notes_on_the_results": {"notes": ["Part of Tl 6p lies far down, among the s bands, which pull its lower mark down to −11.7 eV, and can pull its centre too, which comes out at −3.24 eV, so neither is given as a value.", "The highest energy at which Rb 4p holds most of the states is −10.10 eV, and the next band begins 4.95 eV above that."]}, "run_times": {"this_property": ["Our DFT code, r²SCAN+rVV10 single point with density of states (10 atoms, 6×6×6 k-mesh, 13×13×13 k-mesh for the density of states): 3.2 min on 16 vCPUs (Intel Xeon)."]}}